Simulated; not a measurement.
{"formula": "MgI2", "space_group": "P-3m1", "property": "relaxed structure and ground state", "method": {"name": "LDA", "program": "dft", "in_general": "The crystal is relaxed with density functional theory in a plane-wave PAW code, using LDA, the local density approximation, with spin. DFT starts from a learned potential's guess (PET-MAD or PET-OMat) where that lies near the starting structure, and from the starting structure too where the guess goes far. A few collinear magnetic orders are tried wherever a moment survives, and the relaxation keeps the starting symmetry unless such an order lowers it. All this is at 0 K, for perfectly ordered crystals, without zero-point energy, spin–orbit coupling, a Hubbard U or long-range dispersion forces.", "caveats": ["Spin–orbit coupling, which is left out, may narrow this gap. In our tests on 207 iodides, pooled over methods from PBE and r²SCAN to hybrids and G₀W₀, it took 0.2 eV off the gap in the median, and up to 0.5.", "Its PAW files were made for PBE, and in tests two programs' LDA formation energies typically differed by 0.01 eV per atom, and by 0.02 in oxides."]}, "structure": {"cell": {"a": 4.076, "c": 6.688}, "sites": [["Mg", "1a", 0, 0, 0], ["I", "2d", "1/3", "2/3", 0.2477]], "relaxed_in": "LDA", "starting_structure": "a measured one from the Crystallography Open Database", "before_relaxation": {"space_group": "P-3m1", "cell": {"a": 4.154, "c": 6.862}, "sites": [["Mg", "1a", 0, 0, 0], ["I", "2d", "1/3", "2/3", 0.2424]]}}, "values": {"volume_Å3_per_atom": 32.08, "density_g_per_cm3": 4.8, "formation_energy_eV_per_atom": -1.072, "band_gap_eV": 3.3, "least_direct_gap_eV": 3.59, "magnetic_order": "none"}, "measured": ["Measured at 150 K: a = 4.154 Å and c = 6.862 Å (Brogan et al., Acta Crystallographica C, 2003; COD 2013551). The relaxed volume is 6.2% smaller. In the measured cell, the relaxed fractional coordinates put every atom within 0.04 Å of its measured place."], "notes_on_the_results": {"notes": ["Relaxed MgI₂: space group P-3m1, 3 atoms in the primitive cell, 32.08 Å³ per atom, 4.80 g/cm³", "Neighbours: Mg has 6 I at 2.88 Å [MgI₆ octahedron]. I has 3 Mg at 2.88 Å.", "The strongest bonds, judged by their lengths, form layers, and the shortest contact between those is I–I at 4.11 Å.", "Formation energy: −1.072 eV per atom, from hcp Mg (space group P6_3/mmc) and solid I₂ (space group Cmce).", "Magnetism: no moments survive from a start with parallel spins.", "Band gap (LDA): 3.30 eV, indirect, from Γ to a point near k = (0, 0.47, 0.33). The least direct gap is 3.59 eV, at Γ. Spin–orbit coupling, which is left out, may narrow this gap. In our tests on 207 iodides, pooled over methods from PBE and r²SCAN to hybrids and G₀W₀, it took 0.2 eV off the gap in the median, and up to 0.5. Here k is in the reciprocal axes of the conventional cell."]}, "run_times": {"this_calculation": ["LDA single point (3 atoms, 144 k-points, spin-polarised): 3 s on 4 vCPUs (AMD EPYC).", "LDA relaxation, 2 runs (3 atoms): 4 s (144 k-points, 6 steps) and 4 s (450 k-points, 4 steps) on 4 vCPUs (AMD EPYC).", "LDA single point with band energies, 2 runs (3 atoms, 144 k-points): 3 s (bands at 83 k-points) and 3 s (bands at 54 k-points) on 4 vCPUs (AMD EPYC).", "Together these used 68 vCPU-seconds."]}}